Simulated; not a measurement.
{"formula": "ZnBeTe2", "space_group": "Pmn2_1", "property": "point defect", "of": {"defect": "Al on Zn's site"}, "method": {"name": "r²SCAN+rVV10 supercell at one k-point, searched from several starting structures in PBEsol, corrected for its size, and set against HSE06's band edges", "program": "VASP 6.6.1, with our DFT code for the band edges and the permittivity, and pydefect 0.10.1 for the correction"}, "notes": ["Charges from +1 to −1 were calculated, in a supercell of 48 atoms whose images lie 10.2 Å apart. There, at one mean-value k-point, away from Γ, VASP relaxed twelve defect structures with PBEsol, and then, with r²SCAN+rVV10, the best at each charge that the defect held. A relaxation stops, often at its first step in the second functional, once it is predicted to gain under 4 meV more in the first or 8 meV in the second, and that gain is counted. One that runs out of steps may have up to 50 meV left. The size correction (after Kumagai and Oba) uses a static permittivity of 9.2 to 9.4 by axis.", "The remaining notes are on the crystal's structure and ground state.", "The gap in r²SCAN+rVV10 is typically 20 to 30% too narrow, by our tests.", "With spin–orbit coupling a gap in r²SCAN+rVV10 is usually too narrow, so it needn't be nearer the real one than the gap without."], "caution": "Some of these results are doubtful; see the notes after them.", "values": {"host_band_gap_eV": 2.63, "stable_charges": [1, -1], "transition_levels": [{"charges": "+1/-1", "above_valence_band_eV": 2.22, "below_conduction_band_eV": 0.41}], "formation_energy_with_fermi_level_at_valence_band_top_eV": {"+1": -0.72, "0": 1.65, "-1": 3.71}, "formation_energy_with_fermi_level_in_mid_gap_eV": 0.59, "growth_for_these_energies": {"favours_the_defect": "most", "chemical_potentials_from_elements_at_0_K_eV": {"Al": -0.01, "Zn": -0.15}, "in_equilibrium_with": ["the phases into which the crystal would decompose, in its place", "elemental Be", "solid BeTe from the Materials Project", "solid ZnTe from the Materials Project", "solid ZnAl₂Te₄ from the Materials Project"]}, "capture_of_a_carrier": {"charge_before": -1, "captures": "hole", "zero_phonon_line_eV": 2.06, "relaxation_energy_eV": 0.59, "mean_phonon_energy_meV": 20, "huang_rhys_factor": 29.5, "classical_barrier_to_nonradiative_capture_eV": 0.93, "emission_peak_if_radiative_eV": 1.48, "emission_width_at_300_K_eV": 0.42}}, "structure": {"cell": {"a": 4.134, "b": 8.298, "c": 5.859}, "sites": [["Zn", "2a", 0, 0.1342, 0], ["Be", "2a", 0, 0.6169, 0.0014], ["Te", "2a", 0, 0.3887, 0.2672], ["Te", "2a", 0, 0.8625, 0.229]], "relaxed_in": "r²SCAN+rVV10", "starting_structure": "a calculated one from the Alexandria database"}, "ground_state": {"method": "r²SCAN+rVV10", "program": "our DFT code", "energy_above_hull_meV_per_atom": 13, "magnetic_order": "none"}, "notes_on_the_results": {"notes": ["Aligned by the mean electrostatic potential, HSE06's valence-band top lies 0.27 eV below r²SCAN+rVV10's, and its conduction-band bottom 0.17 eV above r²SCAN+rVV10's, whose gap is 2.19 eV with the supercell's settings. These values leave out spin–orbit coupling, which narrows the ground state's gap by 0.25 eV. Unless it is said below, a deep level stays put while those edges move, so its depth changes by that edge's shift.", "The level (+1/−1) takes more than one electron at once (negative U), and there the charge 0 lies 0.15 eV higher.", "At a charge of +1, it has 4 Te at 2.60 to 2.64 Å, where Zn had 4 Te at 2.62 Å. At a charge of −1, it has 2 Zn at 2.70 to 3.06 Å, 3 Te at 2.74 to 2.79 Å and 1 Be at 2.89 Å, where Zn had 4 Te at 2.62 Å (of which 1 Te is now 4.15 Å away), and lies 1.8 Å off the site.", "These energies put the crystal 13 meV per atom above its competing phases of other formulas, which is within the functional's error, so it is taken as level with them, which narrows the chemical potentials' range or fixes them.", "At a charge of −1 the defect can capture a hole from the valence-band top, which frees 2.06 eV. The atoms then move, by 8.8 amu^½ Å in mass-weighted distance, and give 0.59 eV to phonons, so the emission peaks at 1.48 eV. Of that relaxation, 0.04 eV is the correction for the cell's size, mostly for the ions' polarisation beyond it. The motion and its forces are only those within the cell. By the forces that set off that motion, the phonons' mean energy is 20 meV, and so the Huang–Rhys factor is 29. That makes the band 0.25 eV wide at half its height in the cold, and 0.42 eV at 300 K. The two states' parabolas cross 0.93 eV up, which is the classical barrier to capture without light. Any error in HSE06's gap passes into these energies. This capture is at the level (0/−1), 2.06 eV above the valence-band top and 0.56 eV below the conduction-band bottom. That isn't among the levels above, since the state at a charge of 0 misses being stable by 0.15 eV where it comes nearest. In that state, with one unpaired electron and 58% of the atoms' spin on one Al and two Te, it has 4 Te at 2.66 to 2.71 Å, where Zn had 4 Te at 2.62 Å, and lies 0.3 Å off the site. Stiff modes rule the phonons' mean energy, so the Huang–Rhys factor is a lower bound. In our tests in GaN, this method's emission peaks were 0.15 to 0.9 eV too low.", "With the Fermi level less than 0.72 eV above the valence-band top its energy is below zero, so it would form until it had pushed the Fermi level back.", "Only the nearest neighbours are listed, so longer bonds may be left out. HSE06 often makes so wide a gap too narrow, by a few tenths of an eV or, in the widest, by over 2 eV, so levels may lie further from one edge or both than is given, and one just inside the true gap may be missed. The edges' error also passes into the formation energies of charged states, and of those with a shallow or localised carrier."], "on_the_method": {"known_error": "Twenty donors' levels were 0.15 eV from measured ones on average, but the seven deeper than 0.1 eV were 0.4 off and the worst 1.4; formation energies were 0.5 eV off for Schottky and Frenkel pairs, nearly all in halides, and a like calculation of neutral oxygen vacancies was 0.8 eV off."}}, "run_times": {"this_property": ["Our DFT code, r²SCAN single point, 2 runs (8 atoms): 7 s (48 k-points) and 15 s (210 k-points) on 4 vCPUs (AMD EPYC).", "Our DFT code, r²SCAN single point with band energies, 2 runs (8 atoms, 48 k-points): 13 s (bands at 18 k-points) and 26 s (bands at 87 k-points) on 4 vCPUs (AMD EPYC).", "Our DFT code, HSE06 single point with band energies (8 atoms, 64 k-points, bands at 1 k-point): 46 s on 16 vCPUs (Intel Xeon).", "Our DFT code, r²SCAN single point with band energies (8 atoms, 108 k-points, bands at 4 k-points): 11 s on 4 vCPUs (Intel Xeon).", "Our DFT code, r²SCAN DFPT Γ-point phonons, permittivity and Born charges with their ground state (8 atoms, 80 k-points, 350-point k-mesh for the density and further k-points of its own for the field's response): 74 s on 16 vCPUs (Intel Xeon).", "pydefect, finite-size charge corrections, 15 runs: 1 to 3 s each on 4 vCPUs (AMD EPYC), summing to 29 s.", "Its runs, timed or not, include those on the perfect crystal, and any on an element, but not those behind its hull of competing phases."]}}